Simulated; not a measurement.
{"formula": "GeTeSe", "space_group": "P1", "property": "relaxed structure and formation energy", "method": {"name": "r²SCAN+rVV10", "program": "dft", "known_error": "On layered crystals in our tests, it missed measured formation enthalpies by 0.08 eV per atom and volumes by 1.9% on average. Its competing phases and elements may have used one too. Put on one zero, their energies agreed within 0.13 meV per atom in nine of ten, but about one magnetic run in fifty ended in another state."}, "notes": ["The values with spin–orbit coupling rest on a further run, with no atom moved. All the others leave it out.", "The hull is built from a list of measured and predicted phases of these elements, in the same method. Most of those were relaxed by a learned potential and then loosely by DFT, which in a few left the potential's cell as it was.", "A label such as Ge1 counts that element's sites, in the structure's order.", "The formation energy is relative to diamond Ge, trigonal Te and trigonal Se.", "Our list of phases has no other structure of this formula, so none was compared.", "Its two gaps alone don't show whether spin–orbit coupling has inverted the bands."], "caution": "Some of these results are doubtful; see the notes after them.", "values": {"formation_energy_eV_per_atom": -0.109, "energy_above_hull_meV_per_atom": 65, "cohesive_energy_eV_per_atom": 3.2, "band_gap_eV": 0.34, "gap_is_direct": false, "least_direct_gap_eV": 0.38, "density_g_per_cm3": 5.13, "volume_Å3_per_atom": 30.14, "magnetic_order": "none", "formation_energy_with_spin_orbit_eV_per_atom": -0.108, "band_gap_with_spin_orbit_eV": 0.27, "least_direct_gap_with_spin_orbit_eV": 0.31, "dimensions_of_bonding": 2, "is_polar": true, "nearest_neighbours_Å": {"Ge–Se": 2.36, "Ge–Te": 2.58}, "neighbours": {"Ge1": "1 Se at 2.39 Å and 3 Te (1 at 2.58, 1 at 2.59 and 1 at 2.61 Å) [GeSeTe₃ tetrahedron, angles 96 to 117°]", "Ge2": "3 Se (1 at 2.36, 1 at 2.42 and 1 at 2.48 Å) and 1 Te at 2.60 Å [GeSe₃Te tetrahedron, angles 100 to 116°]", "Te1": "2 Ge at 2.60 and 2.61 Å (100° apart)", "Te2": "2 Ge at 2.58 and 2.59 Å (96° apart)", "Se1": "2 Ge at 2.36 and 2.39 Å (102° apart)", "Se2": "2 Ge at 2.42 and 2.48 Å (104° apart)"}, "shortest_distances_of_other_pairs_Å": {"Ge–Ge": 3.68}, "lowest_mixture_of_other_formulas": [{"formula": "GeSe2", "space_group": "I-42d", "share_of_atoms": 0.5, "formation_energy_eV_per_atom": -0.301, "structure_is_from": "the Materials Project"}, {"formula": "GeTe", "space_group": "R-3m", "share_of_atoms": 0.333, "formation_energy_eV_per_atom": -0.069, "structure_is_from": "Alexandria"}, {"formula": "Te", "share_of_atoms": 0.167}], "energy_above_that_mixture_meV_per_atom": 65}, "measured": ["Measured on GeSeTe (β): density 5.2 g/cm³ (after shock compression).", "Measured on GeSeTe (α): density 5.6 g/cm³."], "structure": {"cell": {"a": 3.859, "b": 6.475, "c": 7.579, "alpha": 78.45, "beta": 77.23, "gamma": 89.78}, "sites": [["Ge", "1a", 0, 0, 0], ["Ge", "1a", 0.1815, 0.5385, 0.7189], ["Te", "1a", 0.0991, 0.9441, 0.6614], ["Te", "1a", 0.4134, 0.8053, 0.1977], ["Se", "1a", 0.0352, 0.3591, 0.0304], ["Se", "1a", 0.7622, 0.4308, 0.5564]], "relaxed_in": "r²SCAN+rVV10", "before_relaxation": {"source": "a calculated one from the Alexandria database", "space_group": "P1", "cell": {"a": 3.92, "b": 6.566, "c": 7.852, "alpha": 78.47, "beta": 76.61, "gamma": 89.05}, "sites": [["Ge", "1a", 0, 0, 0], ["Ge", "1a", 0.1907, 0.5374, 0.7155], ["Te", "1a", 0.0936, 0.9425, 0.6676], ["Te", "1a", 0.411, 0.8111, 0.1975], ["Se", "1a", 0.0445, 0.3611, 0.0209], ["Se", "1a", 0.7794, 0.4347, 0.5542]]}}, "notes_on_the_results": {"notes": ["DFT reaches this structure both by itself and after a learned potential has taken the relaxation's first steps. No distortion of lower symmetry was looked for, except any that an order of spins or orbitals brings, so the crystal may be unstable against one.", "With a gap as narrow as this crystal's, r²SCAN+rVV10 can put the wrong valley lowest, as it does in Ge.", "Through its 3 Te and 1 Se, Ge1 shares corners with 4 Ge (Ge–Se/Te–Ge 96 to 102°). Through its 1 Te and 3 Se, Ge2 shares corners with 4 Ge (Ge–Se/Te–Ge 100 to 104°).", "The strongest bonds, judged by their lengths, form layers, and the shortest contact between those is Te–Se at 3.74 Å.", "No moments survive from a start with parallel spins.", "The band gap is indirect, from the zone-boundary point k = (0, 0.5, 0.5) to a point near k = (0, 0.4, −0.1). The least direct gap lies at the zone-boundary point k = (0, 0.5, 0). Here k is in the reciprocal axes of the conventional cell.", "In r²SCAN+rVV10, a gap as narrow as this crystal's is often half the real one, or less."]}, "run_times": {"relaxation_and_ground_state": ["The learned potential PET-MAD, first guess at the structure, which DFT may not use (6 atoms): 20 s on 4 vCPUs (AMD EPYC).", "r²SCAN+rVV10 single point, 3 runs (6 atoms): from 16 s (72 k-points) to 25 s (54 k-points, spin-polarised) on 4 vCPUs (AMD EPYC), summing to 64 s.", "r²SCAN+rVV10 relaxation, 5 runs (6 atoms): from 8 s (54 k-points, 6 steps) to 22 s (240 k-points, 5 steps) on 16 vCPUs (AMD EPYC), summing to 76 s.", "r²SCAN+rVV10 single point with band energies, 2 runs (6 atoms, 128 k-points): 11 s (bands at 62 k-points) and 21 s (bands at 366 k-points) on 16 vCPUs (AMD EPYC).", "r²SCAN+rVV10 single point with band energies (6 atoms, 128 k-points, bands at 30 k-points): 16 s on 4 vCPUs (AMD EPYC).", "r²SCAN+rVV10+SOC single point with band energies, 2 runs (6 atoms, 72 k-points): 18 s (bands at 12 k-points) and 18 s (with a search for the band edges over many further k-points) on 16 vCPUs (AMD EPYC).", "Together these used 45 vCPU-minutes."]}}